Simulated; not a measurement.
{"material": "Ni(111) on Ga₂O₃(0001) (corundum structure)", "family": "metal films on oxides and halides", "design": {"metal": "Ni(111)", "substrate": "alpha-Ga2O3(0001)"}, "interface": "Ni(111) on Ga₂O₃(0001) (corundum structure)", "metal_structure": "fcc", "model": "A clean film on a clean face, at 0 K. It is strained to a common cell with at least six of its atoms to a layer, and never to a smaller one or a multiple of that, even where the two lattices match, so it usually meets the face at many different sites. The work of adhesion is the work to part them, or twice the metal's surface energy if that is less. The contact angle follows from it by the Young–Dupré equation.", "method": "r²SCAN+rVV10 with PAW at 450 eV, in the DFT code. The learned potential PET-MAD searched for the face's reconstruction and the film's placing, and DFT relaxed the lowest that it found, with the ceramic's lower half held and the film's outer layers rigid. There is no dipole correction. Each material's crystal and surface energy, and an insulator's band edges, were calculated once beforehand, and aren't among this design's timed runs.", "check_against_measurements": {"summary": "The work of adhesion was compared with published wetting, mostly read at second hand (Harding 1970, Ogino 1973, Li 1992, Gladkikh 2015, and others). Nearly all is of liquid drops, whose works were divided by 0.78, the median ratio of the liquids' measured tensions to the calculated surface energies. On 46 pairs, changes were 0.73 J/m² off, against 0.84 for predicting none, but changes of substrate alone were no better than predicting none, and Fe, Co and Ni on silica came out about 1 J/m² too low. So the least change is supported only for a change of metal. A single contact angle, fitted to all pairs, does better, at 0.60. Pairs that reacted in the laboratory were left out, though some are allowed here, such as Ti on MgO. The angle was not scored, and the height and the barrier are unchecked. Three pairs that were found later, on Y₂O₃ and BaTiO₃, were missed by 0.4 to 0.6 J/m², and leave those figures nearly as they are. Only 16 of the listed crystals were compared, so the rest are unchecked, as are films of Sb, Bi and compounds.", "properties": {"work of adhesion": {"bar": "missed, with an error in a change of 0.73 J/m² where at most 0.45 was allowed, and 73% of signs right where 80% were needed", "least_change_taken_as_resolved": "0.8 J/m²"}}, "failed": {"a work of adhesion's change between two substrates": "an error in a change of 0.68 J/m², against a bar of 0.45 and 0.60 for predicting no change"}}, "warnings": ["The pair was screened for reactions by a potential with no spin, which can miss this metal's."], "work_of_adhesion_J_per_m2": 1.45, "work_to_part_J_per_m2": 1.45, "work_to_part_before_sides_relax_J_per_m2": 2.13, "work_to_part_by_PET_MAD_J_per_m2": 1.16, "contact_angle_degrees": 114, "metal_surface_energy_J_per_m2": 2.47, "ceramic_surface_energy_mean_of_both_faces_J_per_m2": 1.48, "first_layer_above_highest_ceramic_atom_angstrom": 2.0, "first_layer_to_nearest_ceramic_atom": {"Ni–Ga": {"least_angstrom": 2.33, "mean_angstrom": 2.71}, "Ni–O": {"least_angstrom": 2.09, "mean_angstrom": 2.72}}, "in_the_top_angstrom_of_a_cell_of_the_bare_face": "2 Ga and 3 O", "area_angstrom2": 64.3, "film_principal_strains": [-0.0251, -0.0251], "angle_as_laid_between_film_shortest_in_plane_bond_and_face_shortest_repeat_degrees": 16.1, "k_mesh": [4, 4, 1], "electron_barrier_with_HSE06_edges_eV": 2.01, "ceramic_HSE06_gap_on_its_mesh_eV": 4.76, "barrier_range_over_the_middle_atoms_eV": 0.28, "barrier_definition": "The bulk's HSE06 conduction edge, lined up on the electrostatic potential at the slab's middle atoms, less the slab's r²SCAN+rVV10 Fermi level. The range is the span of those atoms' line-ups. That span is between single sites of a thin, relaxed slab, and isn't the mean's error. In 173 test designs the innermost atoms alone moved the mean by at most about 0.25 eV.", "bulk_HSE06_and_r2SCAN_edges_seconds_on_16_CPUs": 32, "structure_relaxed_by_PET_MAD": {"cell_angstrom": [[-7.462, -4.308, 0.0], [0.0, -8.616, 0.0], [0.0, 0.0, 26.458]], "elements": ["Ga", "Ga", "Ga", "O", "O", "O", "O", "O", "O", "O", "O", "O", "Ga", "Ga", "Ga", "Ga", "Ga", "Ga", "O", "O", "O", "O", "O", "O", "O", "O", "O", "Ga", "Ga", "Ga", "Ga", "Ga", "Ga", "O", "O", "O", "O", "O", "O", "O", "O", "O", "Ga", "Ga", "Ga", "Ga", "Ga", "Ga", "O", "O", "O", "O", "O", "O", "O", "O", "O", "Ga", "Ga", "Ga", "Ni", "Ni", "Ni", "Ni", "Ni", "Ni", "Ni", "Ni", "Ni", "Ni", "Ni", "Ni", "Ni", "Ni", "Ni", "Ni", "Ni", "Ni", "Ni", "Ni", "Ni", "Ni", "Ni", "Ni", "Ni", "Ni", "Ni", "Ni", "Ni", "Ni", "Ni", "Ni", "Ni", "Ni", "Ni", "Ni", "Ni", "Ni", "Ni", "Ni", "Ni", "Ni", "Ni", "Ni", "Ni", "Ni", "Ni", "Ni", "Ni", "Ni", "Ni", "Ni"], "positions_angstrom": [[-4.977, -5.747, 5.5], [-2.49, -1.439, 5.5], [-0.002, -5.747, 5.5], [-0.939, -7.246, 5.609], [-5.914, -7.246, 5.609], [-3.426, -2.937, 5.609], [-3.21, -5.809, 5.609], [-0.723, -1.5, 5.609], [-5.697, -10.117, 5.609], [-3.319, -8.494, 5.609], [-0.831, -4.185, 5.609], [-5.806, -4.185, 5.609], [-4.976, -8.618, 6.5], [-2.489, -4.31, 6.5], [-0.002, -0.002, 6.5], [-2.489, -7.182, 6.855], [-0.002, -2.874, 6.855], [-4.976, -2.874, 6.855], [-1.54, -8.615, 7.846], [-6.514, -8.615, 7.846], [-4.027, -4.307, 7.846], [-6.695, -5.643, 7.846], [-4.208, -9.951, 7.846], [-1.72, -5.643, 7.846], [-4.205, -7.286, 7.846], [-1.717, -2.978, 7.846], [-6.692, -11.594, 7.846], [-4.974, -5.744, 8.686], [-2.487, -1.436, 8.686], [0.0, -5.744, 8.686], [-4.967, -8.616, 9.267], [-2.488, -4.304, 9.265], [-0.002, -0.006, 9.266], [-3.438, -5.749, 10.082], [-0.967, -1.442, 10.16], [-5.904, -10.058, 10.121], [-5.736, -4.416, 10.083], [-3.237, -8.739, 10.162], [-0.769, -4.401, 10.122], [-5.743, -7.069, 10.081], [-3.244, -2.747, 10.164], [-0.778, -7.086, 10.123], [-2.499, -7.161, 11.065], [0.028, -2.871, 11.069], [-4.979, -2.896, 11.062], [-4.971, -5.748, 11.415], [-2.476, -1.436, 11.486], [0.002, -5.744, 11.444], [-4.036, -7.128, 12.299], [-1.56, -2.81, 12.51], [-6.497, -11.417, 12.318], [-1.747, -8.589, 12.523], [-6.74, -8.541, 12.316], [-4.248, -4.248, 12.302], [-1.662, -5.89, 12.328], [-6.629, -5.864, 12.306], [-4.101, -10.161, 12.534], [-5.016, -8.553, 12.885], [-2.521, -4.387, 12.875], [0.1, 0.015, 12.876], [-12.344, -10.078, 14.943], [-14.064, -11.744, 14.918], [-8.326, -9.072, 14.976], [-13.498, -14.063, 14.987], [-10.044, -10.716, 14.908], [-7.763, -11.402, 14.982], [-12.938, -7.767, 14.918], [-11.737, -12.4, 15.046], [-9.479, -13.026, 14.482], [-7.208, -5.144, 15.043], [-11.25, -14.715, 14.471], [-8.9, -6.789, 14.461], [-10.641, -8.375, 15.067], [-13.294, -9.084, 16.958], [-7.591, -6.457, 16.941], [-9.279, -8.061, 16.953], [-6.976, -8.753, 16.96], [-11.003, -9.758, 16.961], [-8.714, -10.403, 16.958], [-13.878, -15.393, 16.96], [-12.732, -11.402, 16.96], [-10.393, -12.084, 16.933], [-8.161, -12.747, 16.945], [-12.125, -13.741, 16.947], [-9.857, -5.776, 16.546], [-11.585, -7.39, 16.949], [-6.791, -3.784, 18.956], [-8.513, -5.441, 18.956], [-10.235, -7.098, 18.956], [-7.939, -7.761, 18.956], [-11.957, -8.755, 18.956], [-9.661, -9.418, 18.956], [-7.365, -10.08, 18.956], [-13.679, -10.412, 18.956], [-11.383, -11.074, 18.956], [-9.087, -11.737, 18.956], [-13.105, -12.731, 18.956], [-10.809, -13.394, 18.956], [-12.531, -15.051, 18.956], [-12.34, -10.08, 20.958], [-14.062, -11.737, 20.958], [-8.322, -9.086, 20.958], [-13.488, -14.057, 20.958], [-10.044, -10.743, 20.958], [-7.748, -11.406, 20.958], [-12.914, -7.761, 20.958], [-11.766, -12.4, 20.958], [-9.47, -13.063, 20.958], [-7.174, -5.11, 20.958], [-11.192, -14.72, 20.958], [-8.896, -6.766, 20.958], [-10.618, -8.423, 20.958]]}, "structure_relaxed_by_DFT": {"cell_angstrom": [[-7.462, -4.308, 0.0], [0.0, -8.616, 0.0], [0.0, 0.0, 26.458]], "elements": ["Ga", "Ga", "Ga", "O", "O", "O", "O", "O", "O", "O", "O", "O", "Ga", "Ga", "Ga", "Ga", "Ga", "Ga", "O", "O", "O", "O", "O", "O", "O", "O", "O", "Ga", "Ga", "Ga", "Ga", "Ga", "Ga", "O", "O", "O", "O", "O", "O", "O", "O", "O", "Ga", "Ga", "Ga", "Ga", "Ga", "Ga", "O", "O", "O", "O", "O", "O", "O", "O", "O", "Ga", "Ga", "Ga", "Ni", "Ni", "Ni", "Ni", "Ni", "Ni", "Ni", "Ni", "Ni", "Ni", "Ni", "Ni", "Ni", "Ni", "Ni", "Ni", "Ni", "Ni", "Ni", "Ni", "Ni", "Ni", "Ni", "Ni", "Ni", "Ni", "Ni", "Ni", "Ni", "Ni", "Ni", "Ni", "Ni", "Ni", "Ni", "Ni", "Ni", "Ni", "Ni", "Ni", "Ni", "Ni", "Ni", "Ni", "Ni", "Ni", "Ni", "Ni", "Ni", "Ni", "Ni", "Ni"], "positions_angstrom": [[-4.977, -5.747, 5.5], [-2.49, -1.439, 5.5], [-0.002, -5.747, 5.5], [-0.939, -7.246, 5.609], [-5.914, -7.246, 5.609], [-3.426, -2.937, 5.609], [-3.21, -5.809, 5.609], [-0.723, -1.5, 5.609], [-5.697, -10.117, 5.609], [-3.319, -8.494, 5.609], [-0.831, -4.185, 5.609], [-5.806, -4.185, 5.609], [-4.976, -8.618, 6.5], [-2.489, -4.31, 6.5], [-0.002, -0.002, 6.5], [-2.489, -7.182, 6.855], [-0.002, -2.874, 6.855], [-4.976, -2.874, 6.855], [-1.54, -8.615, 7.846], [-6.514, -8.615, 7.846], [-4.027, -4.307, 7.846], [-6.695, -5.643, 7.846], [-4.208, -9.951, 7.846], [-1.72, -5.643, 7.846], [-4.205, -7.286, 7.846], [-1.717, -2.978, 7.846], [-6.692, -11.594, 7.846], [-4.974, -5.744, 8.686], [-2.487, -1.436, 8.686], [0.0, -5.744, 8.686], [-4.969, -8.616, 9.266], [-2.49, -4.307, 9.265], [0.0, -0.004, 9.265], [-3.435, -5.756, 10.074], [-0.964, -1.443, 10.125], [-5.912, -10.059, 10.109], [-5.732, -4.41, 10.069], [-3.241, -8.735, 10.129], [-0.768, -4.405, 10.111], [-5.75, -7.071, 10.069], [-3.249, -2.754, 10.129], [-0.779, -7.082, 10.112], [-2.495, -7.175, 11.069], [0.017, -2.871, 11.063], [-4.974, -2.886, 11.061], [-4.971, -5.749, 11.394], [-2.479, -1.438, 11.448], [-0.001, -5.745, 11.433], [-4.041, -7.126, 12.28], [-1.552, -2.798, 12.436], [-6.509, -11.424, 12.307], [-1.763, -8.579, 12.443], [-6.738, -8.545, 12.308], [-4.254, -4.25, 12.279], [-1.667, -5.881, 12.323], [-6.629, -5.866, 12.275], [-4.108, -10.18, 12.448], [-4.992, -8.583, 12.84], [-2.517, -4.346, 12.832], [0.062, -0.002, 12.83], [-12.347, -10.076, 14.889], [-14.059, -11.737, 14.86], [-8.325, -9.077, 14.938], [-13.506, -14.06, 14.955], [-10.054, -10.712, 14.833], [-7.76, -11.396, 14.948], [-12.937, -7.773, 14.853], [-11.75, -12.405, 15.027], [-9.478, -13.024, 14.518], [-7.212, -5.129, 15.022], [-11.248, -14.716, 14.505], [-8.899, -6.786, 14.497], [-10.632, -8.381, 15.048], [-13.303, -9.079, 16.921], [-7.592, -6.449, 16.905], [-9.282, -8.068, 16.923], [-6.995, -8.748, 16.932], [-11.01, -9.756, 16.922], [-8.718, -10.41, 16.926], [-13.878, -15.381, 16.933], [-12.742, -11.4, 16.923], [-10.411, -12.074, 16.898], [-8.164, -12.736, 16.914], [-12.143, -13.736, 16.919], [-9.866, -5.771, 16.642], [-11.592, -7.396, 16.912], [-6.804, -3.781, 18.936], [-8.526, -5.438, 18.936], [-10.248, -7.095, 18.936], [-7.952, -7.757, 18.936], [-11.969, -8.752, 18.936], [-9.674, -9.414, 18.936], [-7.378, -10.077, 18.936], [-13.691, -10.408, 18.936], [-11.396, -11.071, 18.936], [-9.1, -11.734, 18.936], [-13.117, -12.728, 18.936], [-10.822, -13.391, 18.936], [-12.543, -15.048, 18.936], [-12.352, -10.077, 20.938], [-14.074, -11.734, 20.938], [-8.334, -9.083, 20.938], [-13.5, -14.054, 20.938], [-10.056, -10.74, 20.938], [-7.76, -11.403, 20.938], [-12.926, -7.758, 20.938], [-11.778, -12.397, 20.938], [-9.482, -13.06, 20.938], [-7.186, -5.106, 20.938], [-11.204, -14.717, 20.938], [-8.908, -6.763, 20.938], [-10.63, -8.42, 20.938]]}, "notes_on_the_results": {"warnings": ["The ceramic's highest atom, from which the height is taken, is one Ga that stands 0.40 Å higher than the top of the bare face. It needn't have risen alone."]}, "run_times": ["search of a film's placings with PET-MAD (112 atoms): 84 s on 16 vCPUs (AMD EPYC).", "r²SCAN+rVV10 relaxation of a slab (112 atoms): 544 s on 60 vCPUs (AMD EPYC).", "r²SCAN+rVV10 relaxation of a slab, 4 runs (52 to 60 atoms): 78 to 1,776 s each on 16 vCPUs (AMD EPYC, Intel Xeon).", "r²SCAN+rVV10 levels of a slab (112 atoms): 191 s on 60 vCPUs (AMD EPYC)."]}